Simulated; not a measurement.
{"formula": "Ni3Sn4", "space_group": "C2/m", "property": "thermal expansion", "method": {"name": "the quasi-harmonic approximation to first order (Grüneisen's relation), by finite displacements in r²SCAN", "program": "The DFT code for the forces and stresses, with our own scripts for the phonons and their sums", "known_error": "In our test of r²SCAN on 24 metals, mostly elements, the mean coefficient near 300 K was typically 10% from the measured one, and nine in ten were within 27%, while along an axis r²SCAN and PBEsol differed by up to 7 × 10⁻⁶/K in seven metals, and by 17 in a layered one."}, "notes": ["The phonons are frozen waves at 8 special wavevectors, in supercells of up to 28 atoms, with the crystal pulled and pushed by up to 0.8%.", "The modes and the stiffness are kept as at 0 K, so above 300 K a real crystal's coefficient usually rises further than these do.", "The full quasi-harmonic approximation, which lets the crystal soften as it swells, is no surer than the first order. Here the full approximation takes each frequency as a straight line in the strain. In our test on seven cubic crystals, a fifth to a third of its rise over the first-order value came from that simplification.", "The listed modes are at the volume of 0 K, and their Grüneisen parameters are for pressure from all sides. A single mode's is less sure than a group's, above all at a low frequency.", "In a metal the axes are much less sure than their mean.", "Left out are defects, melting and other changes of phase, and any anharmonicity beyond the modes' shift with strain.", "A mean coefficient is over the directions, and at one temperature unless a range is named. The bulk moduli are Reuss's bound. Those at 0 and 300 K are the static lattice's at those temperatures' volumes, so they have only the softening that comes from swelling. The modes are grouped by frequency, and their Grüneisen parameters are weighted by heat capacity. Those, the thermal pressures and any compliances are at the volume of 0 K with zero-point motion, and the mean coefficient is the thermal pressure over three times the modulus there.", "Wavevectors q are in the reciprocal axes of the conventional cell.", "The values leave out spin–orbit coupling.", "The remaining notes are on the crystal's structure and ground state.", "r²SCAN puts grey tin, the reference for Sn, about 0.1 eV per atom too far below white tin, the metal (against the real difference in Mehl et al., arXiv:2010.07168). So a metal's formation energy can be about 0.1 eV too high for each Sn atom, as our fit to measured intermetallics also finds, with a wide scatter. That changes its energy above the hull only where elemental Sn is a competing phase."], "caution": "Some of these results are doubtful; see the notes after them.", "structure": {"cell": {"a": 12.181, "b": 4.06, "c": 5.2, "beta": 105.09}, "sites": [["Ni", "2a", 0, 0, 0], ["Ni", "4i", 0.2154, 0, 0.3362], ["Sn", "4i", 0.1722, 0, 0.8126], ["Sn", "4i", 0.4274, 0, 0.6864]], "relaxed_in": "r²SCAN", "starting_structure": "a measured one from the Crystallography Open Database"}, "values": {"mean_linear_expansion_at_300_K_1e-6_per_K": 13.7, "expansion_by_axis_at_300_K_1e-6_per_K": {"a": 15.0, "b": 12.8, "c": 12.3}, "principal_expansions_at_300_K_1e-6_per_K": [11.8, 12.8, 16.4], "mean_linear_expansion_by_temperature_1e-6_per_K": {"100 K": 9.9, "200 K": 12.9, "300 K": 13.7, "400 K": 14.0, "500 K": 14.2, "700 K": 14.4, "1000 K": 14.6, "1300 K": null}, "mean_linear_expansion_from_300_to_1000_K_1e-6_per_K": 14.3, "fully_quasi_harmonic_expansion_at_300_K_1e-6_per_K": 14.9, "electrons_part_of_expansion_1e-6_per_K": 0.1, "mean_gruneisen_parameter_at_300_K": 1.98, "mean_frequency_by_third_of_the_modes_cm-1": {"lowest": 87, "middle": 138, "highest": 199}, "gruneisen_parameter_by_third_of_the_modes": {"lowest": 1.6, "middle": 2.1, "highest": 2.3}, "part_of_mean_expansion_by_third_of_the_modes_1e-6_per_K": {"lowest": 3.8, "middle": 4.7, "highest": 5.0}, "thermal_pressure_at_300_K_MPa_per_K": 4.5, "zero_point_swelling_percent_of_volume": 0.45, "volume_at_300_K_Å3_per_atom": 17.98, "density_at_300_K_g_per_cm3": 8.59, "static_bulk_modulus_GPa": 111, "bulk_modulus_at_0_K_GPa": 109, "bulk_modulus_at_300_K_GPa": 104, "heat_capacity_at_constant_pressure_at_300_K_J_per_K_mol_atoms": 24.8, "specific_heat_at_300_K_J_per_g_K": 0.266, "electrons_part_of_heat_capacity_J_per_K_mol_atoms": 0.3, "calculated_wavevectors": [{"at": "q = (1/2, 0, 0)", "percent_of_zone": 12.5, "modes_as_cm-1_and_gruneisen_parameter": [[35, 1.8], [36, 1.9], [61, 2.0], [87, 1.4], [91, 1.8], [107, 2.2], [111, 1.6], [115, 1.9], [116, 2.2], [125, 1.6], [140, 2.1], [145, 2.0], [156, 2.1], [158, 2.4], [169, 2.3], [185, 2.56], [195, 2.37], [197, 2.08], [209, 2.22], [214, 2.32], [239, 2.0]]}, {"at": "q = (1/2, 0, −1/2)", "percent_of_zone": 12.5, "modes_as_cm-1_and_gruneisen_parameter": [[68, 1.1], [72, 1.0], [76, 2.0], [80, 1.9], [85, 1.8], [97, 1.9], [114, 1.6], [123, 2.6], [131, 2.1], [132, 2.1], [142, 1.9], [148, 2.2], [162, 2.4], [163, 1.9], [167, 2.3], [176, 2.36], [184, 2.39], [193, 2.41], [193, 2.34], [213, 2.27], [236, 1.95]]}, {"at": "q = (1/4, 1/4, 0)", "percent_of_zone": 12.5, "modes_as_cm-1_and_gruneisen_parameter": [[49, 1.2], [56, 1.7], [82, 1.8], [94, 1.6], [96, 1.9], [101, 1.5], [112, 1.8], [113, 1.9], [121, 1.6], [127, 1.8], [133, 2.3], [147, 1.9], [153, 2.2], [159, 2.3], [165, 2.4], [189, 2.21], [194, 2.52], [202, 2.31], [208, 2.24], [214, 2.23], [241, 2.02]]}, {"at": "q = (3/4, 1/4, 0)", "percent_of_zone": 12.5, "modes_as_cm-1_and_gruneisen_parameter": [[57, 1.5], [68, 1.5], [73, 1.4], [89, 1.6], [105, 1.8], [107, 1.8], [112, 1.8], [117, 1.8], [118, 2.1], [125, 1.6], [138, 2.5], [139, 1.8], [147, 2.3], [161, 2.4], [163, 2.3], [191, 2.41], [194, 2.28], [200, 2.33], [207, 2.23], [219, 2.23], [239, 2.03]]}, {"at": "q = (1/4, 1/4, −1/2)", "percent_of_zone": 12.5, "modes_as_cm-1_and_gruneisen_parameter": [[68, 1.8], [71, 1.5], [75, 1.5], [89, 1.4], [96, 1.4], [98, 2.2], [117, 1.8], [126, 2.0], [128, 2.2], [133, 2.0], [137, 1.9], [144, 2.3], [151, 2.0], [154, 2.2], [160, 2.2], [176, 2.19], [187, 2.34], [200, 2.49], [203, 2.51], [213, 2.24], [235, 1.94]]}, {"at": "q = (3/4, 1/4, −1/2)", "percent_of_zone": 12.5, "modes_as_cm-1_and_gruneisen_parameter": [[74, 1.6], [78, 1.4], [83, 1.6], [89, 1.7], [94, 1.7], [100, 2.0], [107, 1.6], [114, 1.8], [130, 2.0], [133, 1.9], [139, 2.2], [146, 2.3], [153, 2.5], [158, 2.1], [167, 2.1], [174, 2.19], [189, 2.43], [198, 2.54], [203, 2.36], [210, 2.23], [234, 1.95]]}, {"at": "q = (0, 1/2, 0)", "percent_of_zone": 12.5, "modes_as_cm-1_and_gruneisen_parameter": [[75, 1.3], [79, 1.7], [86, 1.5], [98, 1.5], [101, 2.0], [105, 1.5], [110, 1.4], [112, 1.6], [128, 2.2], [131, 1.3], [138, 2.6], [142, 2.0], [143, 1.8], [161, 2.2], [176, 2.2], [183, 2.29], [199, 2.53], [203, 2.39], [207, 2.19], [219, 2.22], [241, 2.02]]}, {"at": "q = (0, 1/2, 1/2)", "percent_of_zone": 12.5, "modes_as_cm-1_and_gruneisen_parameter": [[69, 1.2], [77, 2.0], [84, 1.6], [95, 1.3], [104, 1.6], [104, 1.7], [109, 1.7], [119, 2.0], [119, 2.4], [124, 2.2], [141, 1.6], [141, 2.2], [147, 2.1], [158, 2.3], [158, 2.3], [175, 2.28], [202, 2.43], [202, 2.39], [209, 2.24], [209, 2.43], [234, 1.96]]}]}, "measured": ["The measured heat capacity is 25.29 J/(K·mol of atoms), at room temperature (quoted by Siewert et al., NIST's database for solder properties, 2002).", "The measured linear thermal expansion is 13.7 × 10⁻⁶/K, at room temperature, by dilatometry, on a polycrystal (Fields et al., Metal Science of Joining, Proceedings of TMS Symposium, 1991).", "Measured: density 8.65 g/cm³ (298 K).", "Measured: density 8.64 g/cm³.", "Measured: heat capacity 177 J/(mol K) (298 K).", "Measured: linear thermal expansion coefficient 13.7 10⁻⁶/K (monoclinic).", "Measured: linear thermal expansion coefficient 13.7 10⁻⁶/K (298 K).", "Measured: volume 17.86 Å³/atom (diffraction)."], "ground_state": {"method": "r²SCAN", "program": "dft", "energy_above_hull_meV_per_atom": 7, "magnetic_order": "none"}, "notes_on_the_results": {"notes": ["As a check, a set that samples the zone more coarsely (4 special wavevectors, in supercells of up to 14 atoms) gives a mean coefficient of 13.6 × 10⁻⁶/K and a mean Grüneisen parameter of 1.97. In one direction the two sets' coefficients differ by up to 0.5 × 10⁻⁶/K. Both sets were chosen by the learned potentials PET-OMAD and PET-MAD, which give 14.3 and 13.8 × 10⁻⁶/K for the mean coefficient, on structures that the potentials relaxed and DFT didn't.", "By 1300 K its length in one direction has changed by over 1.7%, beyond which this first-order theory isn't trusted. At face value, and if the crystal stays solid, its mean coefficient is 14.7 × 10⁻⁶/K at 1300 K, which isn't counted as a result.", "In the coarser set of wavevectors, the Grüneisen parameters of the groups of modes differ by up to 0.02, and their mean frequencies by up to 3%.", "No mode at these wavevectors has a negative Grüneisen parameter.", "In so low a symmetry the expansion's principal directions needn't be the cell's axes. That of the lowest coefficient lies at 56° to a, 90° to b and 18° to c, and that of the highest at 34° to a, 90° to b and 72° to c. At the rate that holds at 300 K, β changes by −0.20° for each 1000 K.", "In DFT the crystal has no imaginary mode at the wavevectors that were calculated for these numbers, near the volume that zero-point motion gives it. The electrons are smeared by 0.25 eV, which can hide an instability that comes from states near the Fermi level. The crystal is stable throughout the zone in the learned potentials PET-OMAD, PET-MAD and PET-OMat, on structures that the potentials relaxed and DFT didn't.", "A separate calculation of its harmonic spectrum, by frozen waves, found no imaginary mode at its own wavevectors."]}, "run_times": {"this_property": ["The learned potential PET-OMAD, relaxation, and quasi-harmonic phonons in supercells (7-atom unit cell): 70 s on 4 vCPUs (AMD EPYC).", "The learned potential PET-MAD, relaxation, and quasi-harmonic phonons in supercells (7-atom unit cell): 1.8 min on 4 vCPUs (AMD EPYC).", "The learned potential PET-OMat, relaxation, and quasi-harmonic phonons in supercells (7-atom unit cell): 2.4 min on 4 vCPUs (AMD EPYC).", "r²SCAN single point, 924 runs: from 8 s (7 atoms, 768 k-points) to 86 s (28 atoms, 72 k-points) on 16 vCPUs, summing to 7.5 h.", "Together these used 121 vCPU-hours."]}}